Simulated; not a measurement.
{"formula": "Cd2RhF8", "space_group": "C2/m", "property": "electric field gradients and quadrupole couplings", "method": {"name": "r²SCAN", "program": "dft", "known_error": "In our tests on 74 crystals, none a known magnet or with a U, 83 quadrupole couplings lay typically 10% from the measured ones, but small ones can be far off, and in four salts with nearly degenerate d orbitals Fe's Mössbauer splittings were mostly 1.6 to 3 times too large."}, "notes": ["The gradients are for atoms at rest. Vzz is the tensor's principal value of largest size. A site's number counts its element's sites in the structure's order.", "The gradients are those of the magnetic state, whose order, uneven filling of the orbitals or slight distortion can give a site a gradient or an asymmetry that the structure's symmetry forbids. Where it makes a site's atoms differ, the largest is given.", "The remaining notes are on the crystal's structure and ground state.", "r²SCAN can choose the wrong magnetic order, or give one to a crystal that really has none."], "caution": "The crystal's structure or ground state is in some doubt; see the notes after the results.", "structure": {"cell": {"a": 9.403, "b": 7.197, "c": 4.488, "beta": 109.19}, "sites": [["Cd", "4i", 0.3441, 0, 0.6417], ["Rh", "2a", 0, 0, 0], ["F", "4i", 0.1226, 0, 0.7444], ["F", "4i", 0.4077, 0, 0.1929], ["F", "8j", 0.1372, 0.1819, 0.2601]], "relaxed_in": "r²SCAN", "starting_structure": "a calculated one from the Alexandria database"}, "values": {"sites": {"Cd": {"Vzz_1e21_V_per_m2": 6.1, "asymmetry": 0.49, "Vzz_axis": "towards a neighbouring F"}, "Rh": {"Vzz_1e21_V_per_m2": -21.1, "asymmetry": 0.42}, "F1": {"Vzz_1e21_V_per_m2": 18.3, "asymmetry": 0.47}, "F2": {"Vzz_1e21_V_per_m2": -6.89, "asymmetry": 0.56}, "F3": {"Vzz_1e21_V_per_m2": 17.2, "asymmetry": 0.47}}}, "ground_state": {"method": "r²SCAN", "program": "dft", "energy_above_hull_meV_per_atom": 9, "magnetic_order": "ferromagnetic", "kind_of_order_is_decided_in_this_method": false}, "notes_on_the_results": {"notes": ["The remaining notes are on the crystal's structure and ground state.", "The magnetic order is undecided, since the lowest states are too close to rank with confidence.", "A distortion to a lower symmetry strains the crystal by up to 1.2% and shifts atoms by up to 0.06 Å, which is averaged out in the structure that is given.", "Without a U, the gap in r²SCAN of a compound with moments on an open d shell can be several times too narrow.", "The ground state leaves out spin–orbit coupling, which is strong on Rh, and can change or remove the moments, and with them the order and any gap."]}, "run_times": {"this_property": ["r²SCAN single point with electric field gradients (22 atoms, 160 k-points, spin-polarised): 86 s on 16 vCPUs (Intel Xeon)."]}}